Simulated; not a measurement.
{"formula": "C12H10CdN2O8", "space_group": "P2/c", "property": "point defect", "of": {"defect": "C vacancy", "site_is_one_of": [["C", "4g", 0.2555, 0.3874, 0.3465], ["C", "4g", 0.3155, 0.1327, 0.0033], ["C", "4g", 0.4042, 0.2921, 0.3996], ["C", "4g", 0.4191, 0.2116, 0.9226], ["C", "4g", 0.4377, 0.2908, 0.5297], ["C", "4g", 0.488, 0.2137, 0.1806]]}, "method": {"name": "DD-RSH-CAM supercell at one k-point, with the atoms held where r²SCAN+rVV10 left them after a search in PBEsol, and corrected for its size", "program": "VASP 6.6.1, with our DFT code for the band gap and the permittivities, and pydefect 0.10.1 for the correction"}, "notes": ["Charges from +2 to −2 were calculated, in a supercell of 132 atoms whose images lie 11.0 Å apart. There, at one mean-value k-point, away from Γ, VASP relaxed 13 defect structures with PBEsol, and then, with r²SCAN+rVV10, the best at each charge that the defect held. A relaxation stops, often at its first step in the second functional, once it is predicted to gain under 4 meV more in the first or 8 meV in the second, and that gain is counted. One that runs out of steps may have up to 50 meV left. The size correction (after Kumagai and Oba) uses a static permittivity of 4.0 to 4.6 by axis. Of the six sites that C has, only three were calculated.", "Only the nearest neighbours are listed, so longer bonds may be left out.", "In our tests on nine oxides of Zn, Cd or main-group metals, DD-RSH-CAM's gap was always wider than the measured one, by 0.7 eV on average. So this gap may be too wide, and levels may lie nearer one edge or both than is given.", "The remaining notes are on the crystal's structure and ground state.", "The gap in r²SCAN+rVV10 is typically 20 to 30% too narrow, by our tests."], "caution": "Some of these results are doubtful; see the notes after them.", "structure": {"cell": {"a": 8.299, "b": 7.274, "c": 10.585, "beta": 93.49}, "sites": [["N", "4g", 0.3508, 0.131, 0.1302], ["H", "4g", 0.0816, 0.2535, 0.5337], ["H", "4g", 0.1197, 0.1005, 0.6403], ["H", "4g", 0.2014, 0.071, 0.9725], ["H", "4g", 0.3559, 0.3565, 0.5916], ["H", "4g", 0.3853, 0.2082, 0.8222], ["Cd", "2e", 0, 0.5786, 0.25], ["C", "4g", 0.2555, 0.3874, 0.3465], ["C", "4g", 0.3155, 0.1327, 0.0033], ["C", "4g", 0.4042, 0.2921, 0.3996], ["C", "4g", 0.4191, 0.2116, 0.9226], ["C", "4g", 0.4377, 0.2908, 0.5297], ["C", "4g", 0.488, 0.2137, 0.1806], ["O", "4g", 0.0405, 0.1951, 0.6095], ["O", "4g", 0.1315, 0.388, 0.41], ["O", "4g", 0.253, 0.0512, 0.2042], ["O", "4g", 0.2604, 0.4717, 0.2428]], "relaxed_in": "r²SCAN+rVV10", "starting_structure": "a measured one from the Crystallography Open Database"}, "values": {"host_band_gap_eV": 5.25, "stable_charges": [0], "further_charges_may_be_stable": true, "transition_levels": []}, "ground_state": {"method": "r²SCAN+rVV10", "program": "our DFT code", "energy_above_hull_meV_per_atom": 294, "magnetic_order": "none"}, "notes_on_the_results": {"notes": ["VASP then ran DD-RSH-CAM on two of the defect's structures and on the perfect cell, with the atoms held. Those are the states that were stable in r²SCAN or might become so, and the hybrid hasn't tested any other charge. The valence-band top is the perfect cell's highest level, moved by r²SCAN's step from its k-point to the true top, and the gap of 5.3 eV is DD-RSH-CAM's by our DFT code. DD-RSH-CAM's share of exact exchange falls from 100% at short range to 33% at long range, which is the inverse of the crystal's electronic permittivity, and is half way between at 0.4 Å.", "A charge of −1 isn't counted, since its last carriers may belong to the host, and stay near the defect only in so small a cell. But it may be a real state of the defect.", "As the Fermi level rises through the gap, the defect's charge seems to go from 0 to −1. (0/−1) isn't settled, and came out 5.01 eV above the valence-band top and 0.24 eV below the conduction-band bottom. No positive state was found to be stable in the gap.", "Counting from the valence-band top, the study from r²SCAN+rVV10's energies, in HSE06's gap of 3.5 eV, has no level in the gap.", "At a charge of 0, one H atom nearby moves 1.9 Å, into the empty site, and then has 1 C at 1.10 Å, while 2 other H atoms move 1.0 to 1.3 Å, and 3 atoms have between them formed 1 C–H bond of 1.10 Å and 1 C–C bond of 1.49 Å. At a charge of −1, with one unpaired electron and 53% of the atoms' spin on four C and two N, one H atom nearby moves 2.0 Å, into the empty site, and then has 1 C at 1.10 Å, while one other H atom moves 1.3 Å, and 3 atoms have between them formed 1 C–H bond of 1.10 Å and 1 C–C bond of 1.50 Å.", "At a charge of −1, DD-RSH-CAM leaves a force of 1.5 eV/Å, net of any in the perfect cell, on an atom, so that state might gain up to some tenths of an eV by relaxing.", "It didn't settle on every site, so a lower one may have been missed.", "The remaining notes are on the crystal's structure and ground state.", "Its volume ends 6% smaller than in the measured structure from which it began. The calculation leaves out thermal and zero-point expansion."], "on_the_method": {"known_error": "This sort of defect wasn't checked systematically, but donors' levels deeper than 0.1 eV were 0.4 eV from measured ones on average, and anion vacancies' 0.2 eV."}}, "run_times": {"this_property": ["Our DFT code, r²SCAN DFPT permittivity and Born charges with their ground state (66 atoms, 24 k-points, further k-points of its own for the field's response): 84 s on 16 vCPUs (Intel Xeon).", "Our DFT code, RPA@r²SCAN dielectric matrix at one q-point with its ground state (66 atoms, 2 k-points, 2,661 empty bands, 100 eV screening cutoff): 5.8 min on 16 vCPUs (Intel Xeon).", "Our DFT code, DD-RSH-CAM single point (66 atoms, 18 k-points): 3.5 min on 32 vCPUs (Intel Xeon).", "Our DFT code, DD-RSH-CAM's screened stand-in single point with band energies (66 atoms, 18 k-points, bands at 3 k-points): 5.8 min on 32 vCPUs (Intel Xeon).", "Our DFT code, r²SCAN single point, 2 runs (66 atoms): 14 s (18 k-points) and 15 s (75 k-points) on 16 vCPUs (AMD EPYC).", "Our DFT code, r²SCAN single point with band energies, 4 runs (66 atoms): from 11 s (18 k-points, bands at 10 k-points) to 20 s (18 k-points, bands at 46 k-points) on 16 vCPUs, summing to 62 s.", "Our DFT code, HSE06 single point with band energies (66 atoms, 18 k-points, bands at 3 k-points): 5.5 min on 32 vCPUs (Intel Xeon).", "Our DFT code, r²SCAN DFPT Γ-point phonons, permittivity and Born charges with their ground state (66 atoms, 24 k-points, further k-points of its own for the field's response): 4.6 min on 16 vCPUs (Intel Xeon).", "pydefect, finite-size charge corrections, 12 runs: 2 to 4 s each on 4 vCPUs, summing to 33 s.", "Its runs, timed or not, include those on the perfect crystal, and the semilocal search for the defect's structures."]}}